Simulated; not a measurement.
{"formula": "ZnAs", "space_group": "Pbca", "property": "relaxed structure and ground state", "method": {"name": "revPBE+D3", "program": "dft", "in_general": "The crystal is relaxed with density functional theory in a plane-wave PAW code, using revPBE+D3, with spin. That is revPBE, a GGA functional, with the D3(BJ) correction for dispersion forces. DFT starts from a learned potential's guess (PET-MAD or PET-OMat) where that lies near the starting structure, and from the starting structure too where the guess goes far. A few collinear magnetic orders are tried wherever a moment survives, and the relaxation keeps the starting symmetry unless such an order lowers it. All this is at 0 K, for perfectly ordered crystals, without zero-point energy, spin–orbit coupling or a Hubbard U."}, "values": {"volume_Å3_per_atom": 18.72, "density_g_per_cm3": 6.22, "formation_energy_eV_per_atom": -0.073, "band_gap_eV": 0.31, "least_direct_gap_eV": 0.78, "magnetic_order": "none"}, "structure": {"cell": {"a": 5.605, "b": 7.181, "c": 7.442}, "sites": [["Zn", "8c", 0.0438, 0.119, 0.1343], ["As", "8c", 0.1391, 0.5752, 0.8974]], "relaxed_in": "revPBE+D3", "starting_structure": "a measured one from the Crystallography Open Database", "before_relaxation": {"space_group": "Pbca", "cell": {"a": 5.673, "b": 7.275, "c": 7.557}, "sites": [["Zn", "8c", 0.0414, 0.1202, 0.1355], ["As", "8c", 0.1382, 0.5727, 0.8992]]}}, "measured": ["Measured at 300 K: a = 5.673 Å, b = 7.275 Å and c = 7.557 Å (Fischer et al., Inorganic Chemistry, 2014; COD 4340532). The relaxed volume is 4.0% smaller. In the measured cell, the relaxed fractional coordinates put every atom within 0.03 Å of its measured place."], "notes_on_the_results": {"notes": ["Relaxed ZnAs: space group Pbca, 16 atoms in the primitive cell, 18.72 Å³ per atom, 6.22 g/cm³", "Neighbours: Zn has 4 As at 2.43 to 2.67 Å and 1 Zn at 2.68 Å [ZnAs₄, with angles of 88 to 133°]. As has 4 Zn at 2.43 to 2.67 Å and 1 As at 2.44 Å.", "Formation energy: −0.073 eV per atom, from hcp Zn (space group P6_3/mmc) and grey As (space group R-3m).", "Magnetism: no moments survive from a start with parallel spins.", "Band gap (revPBE+D3): 0.31 eV, indirect, from a point near k = (0.46, 0, 0) to a point near k = (0.28, 0.24, 0.12). The least direct gap is 0.78 eV, at a point near k = (0.32, 0.16, 0.08). Here k is in the reciprocal axes of the conventional cell."]}, "run_times": {"this_calculation": ["revPBE+D3 single point, 2 runs (16 atoms): 11 s (128 k-points) and 21 s (36 k-points, spin-polarised) on 4 vCPUs (AMD EPYC).", "revPBE+D3 relaxation (16 atoms, 72 k-points, 6 steps): 23 s on 4 vCPUs (AMD EPYC).", "revPBE+D3 single point with band energies (16 atoms, 72 k-points, bands at 85 k-points): 7 s on 16 vCPUs (AMD EPYC).", "revPBE+D3 single point with band energies, 3 runs (16 atoms, 72 k-points): from 9 s (bands at 8 k-points) to 12 s (bands at 35 k-points) on 4 vCPUs (AMD EPYC), summing to 33 s.", "s-dftd3, D3 dispersion energies at several volumes (16 atoms): 1 s on 4 vCPUs (AMD EPYC).", "Together these used 7.8 vCPU-minutes."]}}